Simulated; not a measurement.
{"formula": "C5H9ErN2O8", "space_group": "C222_1", "property": "Raman spectrum", "method": {"name": "harmonic modes at Γ, from force constants by displacements in r²SCAN+rVV10, and Born charges and Raman tensors by perturbation theory in r²SCAN, with Placzek's formula for a powder's areas at 532 nm and 300 K, off resonance", "program": "Our DFT code, with our own scripts for the modes, their symmetries and their areas", "known_error": "In our tests on 40 insulators, half of 110 measured Raman lines were met within 1.4%, and nine in ten within 7%; the line of largest area was the one that is measured strongest in 8 of 10 crystals (whose spectra we took from memory), and no efficiency was set against a measured one."}, "notes": ["Strongest means of largest area. Widths aren't calculated, and a narrow line may stand taller.", "Only a few kinds of bond are examined in naming a mode's motion, so it may also stretch others.", "Our tests of these vibrations against measurement had no crystal with a partly filled 4f shell in the core.", "Stability away from Γ wasn't calculated.", "The remaining notes are on the crystal's structure and ground state.", "Er is calculated as trivalent, with its 4f electrons held in the core, so their moment and levels are left out. Its PAW file is pslibrary's, regenerated with an added f projector that was set by agreement with VASP.", "The gap in r²SCAN+rVV10 is usually too narrow, but the 4f levels that are left out, above all Pr's and Tb's, can really lie inside a wide gap, and make the real one narrower still."], "caution": "Some of these results are doubtful; see the notes after them.", "structure": {"cell": {"a": 6.579, "b": 18.25, "c": 8.317}, "sites": [["N", "8c", 0.1413, 0.0603, 0.1664], ["H", "4a", 0.7463, 0, 0], ["H", "4b", 0, 0.1532, 0.25], ["H", "4b", 0, 0.8117, 0.25], ["H", "8c", 0.16, 0.0048, 0.1725], ["H", "8c", 0.2034, 0.2092, 0.4449], ["H", "8c", 0.2388, 0.0913, 0.0997], ["Er", "4b", 0, 0.3567, 0.25], ["C", "4a", 0.5785, 0, 0], ["C", "4b", 0, 0.0935, 0.25], ["C", "4b", 0, 0.872, 0.25], ["C", "8c", 0.2322, 0.2558, 0.5265], ["O", "8c", 0.0128, 0.4492, 0.429], ["O", "8c", 0.1664, 0.0959, 0.727], ["O", "8c", 0.1735, 0.318, 0.4821], ["O", "8c", 0.1777, 0.2566, 0.1567]], "relaxed_in": "r²SCAN+rVV10", "starting_structure": "a measured one from the Crystallography Open Database"}, "values": {"lines_allowed_by_symmetry": 147, "strongest_line_cm-1": 145, "strongest_line_percent_of_area": 6, "strongest_line_efficiency_1e-9_per_cm_per_sr": 37, "total_efficiency_1e-9_per_cm_per_sr": 600, "lines": [{"frequency_cm-1": 43, "symmetry": "B3", "area_percent_of_strongest": null, "kinetic_energy_and_motion": "O 55%, N 21%"}, {"frequency_cm-1": 48, "symmetry": "B1", "area_percent_of_strongest": null, "kinetic_energy_and_motion": "O 35%, Er 27%, N 17%"}, {"frequency_cm-1": 54, "symmetry": "B1", "area_percent_of_strongest": 38, "kinetic_energy_and_motion": "N 38%, O 18%, H 16%"}, {"frequency_cm-1": 71, "symmetry": "A", "area_percent_of_strongest": 50, "kinetic_energy_and_motion": "O 47%, C 32%; shifts HCO₂ groups"}, {"frequency_cm-1": 78, "symmetry": "B3", "area_percent_of_strongest": 24, "kinetic_energy_and_motion": "C 41%, H 32%, N 21%; turns HCO₂ groups"}, {"frequency_cm-1": 79, "symmetry": "B1", "area_percent_of_strongest": 76, "kinetic_energy_and_motion": "N 35%, O 33%, C 22%"}, {"frequency_cm-1": 82, "symmetry": "B1", "area_percent_of_strongest": 84, "kinetic_energy_and_motion": "O 53%, C 21%; shifts HCO₂ groups"}, {"frequency_cm-1": 82, "symmetry": "A", "area_percent_of_strongest": 98, "kinetic_energy_and_motion": "O 48%, C 33%; shifts HCO₂ groups"}, {"frequency_cm-1": 86, "symmetry": "B3", "area_percent_of_strongest": 3, "kinetic_energy_and_motion": "N 41%, C 21%, O 17%"}, {"frequency_cm-1": 94, "symmetry": "B3", "area_percent_of_strongest": "<1", "kinetic_energy_and_motion": "O 47%, Er 27%, C 17%"}, {"frequency_cm-1": 97, "symmetry": "B2", "area_percent_of_strongest": 1, "kinetic_energy_and_motion": "O 44%, N 33%"}, {"frequency_cm-1": 98, "symmetry": "A", "area_percent_of_strongest": 25, "kinetic_energy_and_motion": "O 47%, H 23%, C 16%; turns HCO₂ groups"}, {"frequency_cm-1": 102, "symmetry": "B1", "area_percent_of_strongest": 19, "kinetic_energy_and_motion": "O 47%, N 19%, C 18%"}, {"frequency_cm-1": 105, "symmetry": "B2", "area_percent_of_strongest": 5, "kinetic_energy_and_motion": "O 84%; turns HCO₂ groups"}, {"frequency_cm-1": 106, "symmetry": "B3", "area_percent_of_strongest": 4, "kinetic_energy_and_motion": "N 39%, O 26%, C 16%"}, {"frequency_cm-1": 115, "symmetry": "B2", "area_percent_of_strongest": 8, "kinetic_energy_and_motion": "N 43%, O 30%"}, {"frequency_cm-1": 118, "symmetry": "A", "area_percent_of_strongest": 14, "kinetic_energy_and_motion": "O 42%, N 34%, C 15%"}, {"frequency_cm-1": 121, "symmetry": "B1", "area_percent_of_strongest": 58, "kinetic_energy_and_motion": "C 40%, H 27%, Er 16%"}, {"frequency_cm-1": 123, "symmetry": "B3", "area_percent_of_strongest": "<1", "kinetic_energy_and_motion": "N 32%, O 28%, C 21%"}, {"frequency_cm-1": 129, "symmetry": "B1", "area_percent_of_strongest": 16, "kinetic_energy_and_motion": "N 56%, C 15%; shifts HC(NH₂)₂ groups"}, {"frequency_cm-1": 130, "symmetry": "B2", "area_percent_of_strongest": 4, "kinetic_energy_and_motion": "N 27%, Er 23%, C 22%"}, {"frequency_cm-1": 136, "symmetry": "B3", "area_percent_of_strongest": 3, "kinetic_energy_and_motion": "O 64%, C 18%; shifts HCO₂ groups"}, {"frequency_cm-1": 145, "symmetry": "A", "area_percent_of_strongest": 100, "kinetic_energy_and_motion": "N 59%, O 22%; turns HC(NH₂)₂ groups"}, {"frequency_cm-1": 152, "symmetry": "A", "area_percent_of_strongest": 8, "kinetic_energy_and_motion": "Er 50%, O 37%"}, {"frequency_cm-1": 159, "symmetry": "B2", "area_percent_of_strongest": 2, "kinetic_energy_and_motion": "C 39%, H 26%, O 25%; turns HCO₂ groups"}, {"frequency_cm-1": 159, "symmetry": "B3", "area_percent_of_strongest": 10, "kinetic_energy_and_motion": "O 46%, Er 33%"}, {"frequency_cm-1": 159, "symmetry": "B1", "area_percent_of_strongest": 7, "kinetic_energy_and_motion": "O 54%, Er 18%"}, {"frequency_cm-1": 163, "symmetry": "B2", "area_percent_of_strongest": 21, "kinetic_energy_and_motion": "O 69%"}, {"frequency_cm-1": 166, "symmetry": "A", "area_percent_of_strongest": "<1", "kinetic_energy_and_motion": "O 44%, N 27%, C 20%"}, {"frequency_cm-1": 166, "symmetry": "B3", "area_percent_of_strongest": 5, "kinetic_energy_and_motion": "O 54%, Er 22%"}, {"frequency_cm-1": 173, "symmetry": "B2", "area_percent_of_strongest": 7, "kinetic_energy_and_motion": "O 53%, C 19%, N 17%"}, {"frequency_cm-1": 175, "symmetry": "B1", "area_percent_of_strongest": 12, "kinetic_energy_and_motion": "O 75%; turns HCO₂ groups"}, {"frequency_cm-1": 178, "symmetry": "B1", "area_percent_of_strongest": 4, "kinetic_energy_and_motion": "O 68%, C 16%"}, {"frequency_cm-1": 187, "symmetry": "B3", "area_percent_of_strongest": 7, "kinetic_energy_and_motion": "O 45%, C 27%; shifts HCO₂ groups"}, {"frequency_cm-1": 187, "symmetry": "A", "area_percent_of_strongest": 11, "kinetic_energy_and_motion": "O 75%"}, {"frequency_cm-1": 189, "symmetry": "B2", "area_percent_of_strongest": 10, "kinetic_energy_and_motion": "O 43%, C 37%, H 16%"}, {"frequency_cm-1": 198, "symmetry": "B1", "area_percent_of_strongest": 9, "kinetic_energy_and_motion": "C 32%, O 28%, H 26%; turns HCO₂ groups"}, {"frequency_cm-1": 203, "symmetry": "B1", "area_percent_of_strongest": 16, "kinetic_energy_and_motion": "O 60%, C 18%, H 18%; turns HCO₂ groups"}, {"frequency_cm-1": 204, "symmetry": "B3", "area_percent_of_strongest": 18, "kinetic_energy_and_motion": "O 62%, C 16%; turns HCO₂ groups"}, {"frequency_cm-1": 212, "symmetry": "A", "area_percent_of_strongest": 2, "kinetic_energy_and_motion": "O 71%, C 17%; shifts HCO₂ groups"}, {"frequency_cm-1": 213, "symmetry": "B1", "area_percent_of_strongest": 4, "kinetic_energy_and_motion": "O 32%, C 32%, H 24%; turns HCO₂ groups"}, {"frequency_cm-1": 216, "symmetry": "B2", "area_percent_of_strongest": 4, "kinetic_energy_and_motion": "O 75%; turns HCO₂ groups"}, {"frequency_cm-1": 220, "symmetry": "A", "area_percent_of_strongest": 33, "kinetic_energy_and_motion": "O 88%"}, {"frequency_cm-1": 232, "symmetry": "B3", "area_percent_of_strongest": 31, "kinetic_energy_and_motion": "O 51%, C 19%, H 16%; turns HCO₂ groups"}, {"frequency_cm-1": 238, "symmetry": "B2", "area_percent_of_strongest": 22, "kinetic_energy_and_motion": "O 68%, C 15%; turns HCO₂ groups"}, {"frequency_cm-1": 239, "symmetry": "B1", "area_percent_of_strongest": 6, "kinetic_energy_and_motion": "O 62%, C 23%; shifts HCO₂ groups"}, {"frequency_cm-1": 240, "symmetry": "A", "area_percent_of_strongest": 3, "kinetic_energy_and_motion": "O 76%; turns HCO₂ groups"}, {"frequency_cm-1": 241, "symmetry": "B3", "area_percent_of_strongest": 15, "kinetic_energy_and_motion": "O 83%; stretches Er–O"}, {"frequency_cm-1": 243, "symmetry": "B2", "area_percent_of_strongest": 4, "kinetic_energy_and_motion": "O 74%; shifts HCO₂ groups"}, {"frequency_cm-1": 260, "symmetry": "B3", "area_percent_of_strongest": "<1", "kinetic_energy_and_motion": "O 87%; turns HCO₂ groups"}, {"frequency_cm-1": 260, "symmetry": "A", "area_percent_of_strongest": 5, "kinetic_energy_and_motion": "O 87%; turns HCO₂ groups"}, {"frequency_cm-1": 261, "symmetry": "B2", "area_percent_of_strongest": 1, "kinetic_energy_and_motion": "O 79%; turns HCO₂ groups"}, {"frequency_cm-1": 272, "symmetry": "B1", "area_percent_of_strongest": 2, "kinetic_energy_and_motion": "O 95%; turns HCO₂ groups"}, {"frequency_cm-1": 277, "symmetry": "B3", "area_percent_of_strongest": 4, "kinetic_energy_and_motion": "O 63%, C 24%; shifts HCO₂ groups"}, {"frequency_cm-1": 278, "symmetry": "B1", "area_percent_of_strongest": 2, "kinetic_energy_and_motion": "O 68%, C 19%"}, {"frequency_cm-1": 280, "symmetry": "A", "area_percent_of_strongest": 1, "kinetic_energy_and_motion": "O 79%, C 17%; shifts HCO₂ groups"}, {"frequency_cm-1": 286, "symmetry": "B3", "area_percent_of_strongest": "<1", "kinetic_energy_and_motion": "O 89%; turns HCO₂ groups"}, {"frequency_cm-1": 289, "symmetry": "B1", "area_percent_of_strongest": "<1", "kinetic_energy_and_motion": "O 82%; stretches Er–O"}, {"frequency_cm-1": 298, "symmetry": "B2", "area_percent_of_strongest": "<1", "kinetic_energy_and_motion": "O 74%; shifts HCO₂ groups"}, {"frequency_cm-1": 304, "symmetry": "B1", "area_percent_of_strongest": "<1", "kinetic_energy_and_motion": "O 71%, C 20%; shifts HCO₂ groups"}, {"frequency_cm-1": 313, "symmetry": "B3", "area_percent_of_strongest": 14, "kinetic_energy_and_motion": "H 43%, C 40%, N 16%; turns HC(NH₂)₂ groups"}, {"frequency_cm-1": 316, "symmetry": "B1", "area_percent_of_strongest": 9, "kinetic_energy_and_motion": "H 41%, C 38%; turns HC(NH₂)₂ groups"}, {"frequency_cm-1": 348, "symmetry": "B2", "area_percent_of_strongest": "<1", "kinetic_energy_and_motion": "O 79%, C 19%; shifts HCO₂ groups"}, {"frequency_cm-1": 521, "symmetry": "A", "area_percent_of_strongest": 8, "kinetic_energy_and_motion": "H 44%, N 32%, C 24%; bends HC(NH₂)₂ groups"}, {"frequency_cm-1": 523, "symmetry": "B2", "area_percent_of_strongest": 4, "kinetic_energy_and_motion": "H 44%, N 32%, C 23%; bends HC(NH₂)₂ groups"}, {"frequency_cm-1": 730, "symmetry": "B1", "area_percent_of_strongest": "<1", "kinetic_energy_and_motion": "H 80%, N 16%; bends HC(NH₂)₂ groups"}, {"frequency_cm-1": 741, "symmetry": "B2", "area_percent_of_strongest": "<1", "kinetic_energy_and_motion": "H 86%; bends HC(NH₂)₂ groups"}, {"frequency_cm-1": 772, "symmetry": "A", "area_percent_of_strongest": "<1", "kinetic_energy_and_motion": "H 73%; bends HC(NH₂)₂ groups"}, {"frequency_cm-1": 789, "symmetry": "B3", "area_percent_of_strongest": "<1", "kinetic_energy_and_motion": "H 70%; bends HC(NH₂)₂ groups"}, {"frequency_cm-1": 793, "symmetry": "B2", "area_percent_of_strongest": "<1", "kinetic_energy_and_motion": "O 56%, H 27%, C 17%; bends HCO₂ groups"}, {"frequency_cm-1": 796, "symmetry": "A", "area_percent_of_strongest": 3, "kinetic_energy_and_motion": "O 53%, H 30%, C 17%; bends HCO₂ groups"}, {"frequency_cm-1": 800, "symmetry": "B3", "area_percent_of_strongest": 4, "kinetic_energy_and_motion": "O 72%, C 25%; bends HCO₂ groups"}, {"frequency_cm-1": 802, "symmetry": "B1", "area_percent_of_strongest": 2, "kinetic_energy_and_motion": "O 73%, C 24%; bends HCO₂ groups"}, {"frequency_cm-1": 803, "symmetry": "A", "area_percent_of_strongest": "<1", "kinetic_energy_and_motion": "O 67%, C 24%; bends HCO₂ groups"}, {"frequency_cm-1": 810, "symmetry": "B3", "area_percent_of_strongest": "<1", "kinetic_energy_and_motion": "O 58%, C 23%, H 17%; bends HCO₂ groups"}, {"frequency_cm-1": 811, "symmetry": "A", "area_percent_of_strongest": 3, "kinetic_energy_and_motion": "O 64%, C 25%; bends HCO₂ groups"}, {"frequency_cm-1": 812, "symmetry": "B2", "area_percent_of_strongest": "<1", "kinetic_energy_and_motion": "O 71%, C 23%; bends HCO₂ groups"}, {"frequency_cm-1": 828, "symmetry": "B2", "area_percent_of_strongest": "<1", "kinetic_energy_and_motion": "H 74%, O 19%; bends HC(NH₂)₂ groups"}, {"frequency_cm-1": 839, "symmetry": "A", "area_percent_of_strongest": 1, "kinetic_energy_and_motion": "H 73%, O 18%; bends HC(NH₂)₂ groups"}, {"frequency_cm-1": 868, "symmetry": "B3", "area_percent_of_strongest": "<1", "kinetic_energy_and_motion": "H 77%, C 19%; bends HC(NH₂)₂ groups"}, {"frequency_cm-1": 873, "symmetry": "B1", "area_percent_of_strongest": "<1", "kinetic_energy_and_motion": "H 79%, C 18%; bends HC(NH₂)₂ groups"}, {"frequency_cm-1": 1057, "symmetry": "B3", "area_percent_of_strongest": 1, "kinetic_energy_and_motion": "H 78%; bends HC(NH₂)₂ groups"}, {"frequency_cm-1": 1060, "symmetry": "B1", "area_percent_of_strongest": 3, "kinetic_energy_and_motion": "H 61%, C 31%; bends HCO₂ groups"}, {"frequency_cm-1": 1060, "symmetry": "A", "area_percent_of_strongest": 2, "kinetic_energy_and_motion": "H 55%, C 39%; bends HCO₂ groups"}, {"frequency_cm-1": 1062, "symmetry": "B3", "area_percent_of_strongest": "<1", "kinetic_energy_and_motion": "H 64%, C 27%; bends HCO₂ groups"}, {"frequency_cm-1": 1063, "symmetry": "B2", "area_percent_of_strongest": "<1", "kinetic_energy_and_motion": "H 55%, C 39%; bends HCO₂ groups"}, {"frequency_cm-1": 1064, "symmetry": "B1", "area_percent_of_strongest": "<1", "kinetic_energy_and_motion": "H 80%; bends HC(NH₂)₂ groups"}, {"frequency_cm-1": 1079, "symmetry": "B1", "area_percent_of_strongest": "<1", "kinetic_energy_and_motion": "H 59%, C 36%; bends HCO₂ groups"}, {"frequency_cm-1": 1079, "symmetry": "B2", "area_percent_of_strongest": 1, "kinetic_energy_and_motion": "H 58%, C 36%; bends HCO₂ groups"}, {"frequency_cm-1": 1084, "symmetry": "B3", "area_percent_of_strongest": 2, "kinetic_energy_and_motion": "H 58%, C 36%; bends HCO₂ groups"}, {"frequency_cm-1": 1084, "symmetry": "B1", "area_percent_of_strongest": "<1", "kinetic_energy_and_motion": "H 58%, C 36%; bends HCO₂ groups"}, {"frequency_cm-1": 1139, "symmetry": "B2", "area_percent_of_strongest": 5, "kinetic_energy_and_motion": "N 50%, H 47%; bends HC(NH₂)₂ groups"}, {"frequency_cm-1": 1141, "symmetry": "A", "area_percent_of_strongest": 19, "kinetic_energy_and_motion": "N 51%, H 47%; bends HC(NH₂)₂ groups"}, {"frequency_cm-1": 1149, "symmetry": "B1", "area_percent_of_strongest": "<1", "kinetic_energy_and_motion": "H 86%; bends HC(NH₂)₂ groups"}, {"frequency_cm-1": 1152, "symmetry": "B3", "area_percent_of_strongest": "<1", "kinetic_energy_and_motion": "H 86%; bends HC(NH₂)₂ groups"}, {"frequency_cm-1": 1354, "symmetry": "B3", "area_percent_of_strongest": 5, "kinetic_energy_and_motion": "H 79%, N 16%; bends HC(NH₂)₂ groups"}, {"frequency_cm-1": 1354, "symmetry": "B1", "area_percent_of_strongest": 1, "kinetic_energy_and_motion": "H 81%; bends HC(NH₂)₂ groups"}, {"frequency_cm-1": 1359, "symmetry": "B1", "area_percent_of_strongest": 8, "kinetic_energy_and_motion": "H 86%; bends HCO₂ groups"}, {"frequency_cm-1": 1361, "symmetry": "B2", "area_percent_of_strongest": 3, "kinetic_energy_and_motion": "H 88%; bends HCO₂ groups"}, {"frequency_cm-1": 1381, "symmetry": "B3", "area_percent_of_strongest": 3, "kinetic_energy_and_motion": "H 76%, O 18%; bends HCO₂ groups"}, {"frequency_cm-1": 1382, "symmetry": "A", "area_percent_of_strongest": 10, "kinetic_energy_and_motion": "H 66%, O 23%; bends HCO₂ groups"}, {"frequency_cm-1": 1387, "symmetry": "B1", "area_percent_of_strongest": 1, "kinetic_energy_and_motion": "H 64%, O 25%; bends HCO₂ groups"}, {"frequency_cm-1": 1389, "symmetry": "B2", "area_percent_of_strongest": 3, "kinetic_energy_and_motion": "O 44%, C 30%, H 26%; stretches C–O symmetrically"}, {"frequency_cm-1": 1390, "symmetry": "A", "area_percent_of_strongest": 15, "kinetic_energy_and_motion": "O 52%, C 37%; stretches C–O symmetrically"}, {"frequency_cm-1": 1391, "symmetry": "B2", "area_percent_of_strongest": 3, "kinetic_energy_and_motion": "H 56%, O 26%, C 17%; bends HCO₂ groups"}, {"frequency_cm-1": 1393, "symmetry": "B3", "area_percent_of_strongest": 14, "kinetic_energy_and_motion": "O 48%, C 32%, H 21%; stretches C–O symmetrically"}, {"frequency_cm-1": 1396, "symmetry": "B1", "area_percent_of_strongest": 13, "kinetic_energy_and_motion": "H 38%, O 38%, C 24%; stretches C–O symmetrically"}, {"frequency_cm-1": 1397, "symmetry": "A", "area_percent_of_strongest": 26, "kinetic_energy_and_motion": "O 49%, C 34%, H 16%; stretches C–O symmetrically"}, {"frequency_cm-1": 1401, "symmetry": "B3", "area_percent_of_strongest": 5, "kinetic_energy_and_motion": "H 80%, O 15%; bends HCO₂ groups"}, {"frequency_cm-1": 1402, "symmetry": "B1", "area_percent_of_strongest": 2, "kinetic_energy_and_motion": "H 76%, O 18%; bends HCO₂ groups"}, {"frequency_cm-1": 1403, "symmetry": "B2", "area_percent_of_strongest": 4, "kinetic_energy_and_motion": "O 46%, C 33%, H 19%; stretches C–O symmetrically"}, {"frequency_cm-1": 1414, "symmetry": "A", "area_percent_of_strongest": 74, "kinetic_energy_and_motion": "C 38%, H 31%, O 16%"}, {"frequency_cm-1": 1416, "symmetry": "B2", "area_percent_of_strongest": "<1", "kinetic_energy_and_motion": "H 38%, C 37%, N 19%"}, {"frequency_cm-1": 1422, "symmetry": "B3", "area_percent_of_strongest": 7, "kinetic_energy_and_motion": "O 58%, C 37%; stretches C–O symmetrically"}, {"frequency_cm-1": 1430, "symmetry": "A", "area_percent_of_strongest": 23, "kinetic_energy_and_motion": "O 47%, C 38%; stretches C–O symmetrically"}, {"frequency_cm-1": 1534, "symmetry": "B1", "area_percent_of_strongest": 8, "kinetic_energy_and_motion": "H 76%, C 19%; bends HC(NH₂)₂ groups"}, {"frequency_cm-1": 1550, "symmetry": "B3", "area_percent_of_strongest": 16, "kinetic_energy_and_motion": "H 74%, C 21%; bends HC(NH₂)₂ groups"}, {"frequency_cm-1": 1597, "symmetry": "B3", "area_percent_of_strongest": "<1", "kinetic_energy_and_motion": "C 67%, O 22%; stretches C–O antisymmetrically"}, {"frequency_cm-1": 1599, "symmetry": "B1", "area_percent_of_strongest": "<1", "kinetic_energy_and_motion": "C 68%, O 24%; stretches C–O antisymmetrically"}, {"frequency_cm-1": 1602, "symmetry": "B2", "area_percent_of_strongest": 1, "kinetic_energy_and_motion": "H 51%, C 27%"}, {"frequency_cm-1": 1604, "symmetry": "A", "area_percent_of_strongest": 6, "kinetic_energy_and_motion": "C 64%, O 21%; stretches C–O antisymmetrically"}, {"frequency_cm-1": 1613, "symmetry": "B1", "area_percent_of_strongest": 4, "kinetic_energy_and_motion": "C 62%, O 21%, H 16%; stretches C–O antisymmetrically"}, {"frequency_cm-1": 1626, "symmetry": "B1", "area_percent_of_strongest": "<1", "kinetic_energy_and_motion": "C 68%, O 23%; stretches C–O antisymmetrically"}, {"frequency_cm-1": 1627, "symmetry": "B3", "area_percent_of_strongest": "<1", "kinetic_energy_and_motion": "C 61%, O 22%, H 16%; stretches C–O antisymmetrically"}, {"frequency_cm-1": 1632, "symmetry": "B2", "area_percent_of_strongest": 1, "kinetic_energy_and_motion": "C 45%, H 32%, O 16%; stretches C–O antisymmetrically"}, {"frequency_cm-1": 1638, "symmetry": "A", "area_percent_of_strongest": 20, "kinetic_energy_and_motion": "H 77%, N 16%; bends HC(NH₂)₂ groups"}, {"frequency_cm-1": 1711, "symmetry": "B2", "area_percent_of_strongest": "<1", "kinetic_energy_and_motion": "C 68%, O 30%; stretches C–O antisymmetrically"}, {"frequency_cm-1": 1719, "symmetry": "B1", "area_percent_of_strongest": "<1", "kinetic_energy_and_motion": "C 57%, N 27%, H 15%; stretches C–N antisymmetrically"}, {"frequency_cm-1": 1739, "symmetry": "B3", "area_percent_of_strongest": 1, "kinetic_energy_and_motion": "C 55%, N 28%, H 17%; stretches C–N antisymmetrically"}, {"frequency_cm-1": 2951, "symmetry": "A", "area_percent_of_strongest": 59, "kinetic_energy_and_motion": "H 93%; stretches C–H"}, {"frequency_cm-1": 2952, "symmetry": "B3", "area_percent_of_strongest": 29, "kinetic_energy_and_motion": "H 93%; stretches C–H"}, {"frequency_cm-1": 2952, "symmetry": "B1", "area_percent_of_strongest": 14, "kinetic_energy_and_motion": "H 92%; stretches C–H"}, {"frequency_cm-1": 2956, "symmetry": "B2", "area_percent_of_strongest": 1, "kinetic_energy_and_motion": "H 92%; stretches C–H"}, {"frequency_cm-1": 2968, "symmetry": "A", "area_percent_of_strongest": 47, "kinetic_energy_and_motion": "H 92%; stretches C–H"}, {"frequency_cm-1": 2968, "symmetry": "B3", "area_percent_of_strongest": "<1", "kinetic_energy_and_motion": "H 92%; stretches C–H"}, {"frequency_cm-1": 2999, "symmetry": "B2", "area_percent_of_strongest": "<1", "kinetic_energy_and_motion": "H 92%; stretches C–H"}, {"frequency_cm-1": 3000, "symmetry": "A", "area_percent_of_strongest": 35, "kinetic_energy_and_motion": "H 92%; stretches C–H"}, {"frequency_cm-1": 3136, "symmetry": "A", "area_percent_of_strongest": 30, "kinetic_energy_and_motion": "H 91%; stretches C–H"}, {"frequency_cm-1": 3136, "symmetry": "B2", "area_percent_of_strongest": "<1", "kinetic_energy_and_motion": "H 91%; stretches C–H"}, {"frequency_cm-1": 3319, "symmetry": "B1", "area_percent_of_strongest": "<1", "kinetic_energy_and_motion": "H 96%; stretches N–H symmetrically"}, {"frequency_cm-1": 3321, "symmetry": "B3", "area_percent_of_strongest": 2, "kinetic_energy_and_motion": "H 96%; stretches N–H symmetrically"}, {"frequency_cm-1": 3366, "symmetry": "A", "area_percent_of_strongest": 97, "kinetic_energy_and_motion": "H 96%; stretches N–H symmetrically"}, {"frequency_cm-1": 3367, "symmetry": "B2", "area_percent_of_strongest": 7, "kinetic_energy_and_motion": "H 96%; stretches N–H symmetrically"}, {"frequency_cm-1": 3451, "symmetry": "B3", "area_percent_of_strongest": 4, "kinetic_energy_and_motion": "H 90%; stretches N–H antisymmetrically"}, {"frequency_cm-1": 3452, "symmetry": "B1", "area_percent_of_strongest": 6, "kinetic_energy_and_motion": "H 90%; stretches N–H antisymmetrically"}, {"frequency_cm-1": 3455, "symmetry": "A", "area_percent_of_strongest": 8, "kinetic_energy_and_motion": "H 90%; stretches N–H antisymmetrically"}, {"frequency_cm-1": 3459, "symmetry": "B2", "area_percent_of_strongest": 2, "kinetic_energy_and_motion": "H 90%; stretches N–H antisymmetrically"}], "optical_modes_by_where_symmetry_allows_them": {"Raman": "34A", "Raman and infrared": "40B1 + 35B2 + 38B3"}, "mean_electronic_permittivity": 2.5}, "ground_state": {"method": "r²SCAN+rVV10", "program": "our DFT code", "energy_above_hull_meV_per_atom": 123, "magnetic_order_without_4f_moments": "none"}, "notes_on_the_results": {"notes": ["Its lines under 50 cm⁻¹ aren't counted among the strongest, in the shares or in the efficiencies. They lie close to the laser's own line, and their areas go nearly as the inverse square of an unsure frequency. As calculated, and in percent of the strongest line above 50 cm⁻¹, those areas are 153 at 43 and 34 at 48 cm⁻¹.", "The line at 82 cm⁻¹ is 98% as strong as the strongest, so a small error could make them change places.", "For the three strongest lines above 50 cm⁻¹, the sites with at least 15% of the kinetic energy are: N (59%) in the A line at 145 cm⁻¹; C4 (26%) and O2 (25%) in the A line at 82 cm⁻¹; H4 (58%) and H6 (37%) in the A line at 3366 cm⁻¹. An element's sites are numbered in the structure's order.", "Polar modes are given at their transverse frequencies, with only the Raman area that is scattered within about 15 cm⁻¹ of those. Their longitudinal and oblique waves scatter at other frequencies, up to 3478 cm⁻¹, and are left out of the lines, the total and the shares."]}, "run_times": {"this_property": ["Our DFT code, r²SCAN+rVV10 finite-difference Γ-point phonons with their ground state (50 atoms, 24 k-points): 74 min on 16 vCPUs (Intel Xeon).", "Our DFT code, r²SCAN DFPT permittivity and Born charges with their ground state (50 atoms, 24 k-points): 3.1 min on 16 vCPUs (Intel Xeon).", "Our DFT code, r²SCAN DFPT Raman tensors and χ⁽²⁾ with their ground state (50 atoms, 6 k-points, 96-point k-mesh for the field's response in a reduced basis): 27 min on 16 vCPUs (Intel Xeon).", "Together these used 28 vCPU-hours."]}}